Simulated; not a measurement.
{"formula": "Sr3CaNb2O9", "space_group": "P2_1/c", "property": "spin–orbit splittings at the band edges", "method": {"name": "r²SCAN with spin–orbit coupling", "program": "dft", "known_error": "In our tests on 11 semiconductors with no atom heavier than tellurium, r²SCAN's split-off energies were typically 5% under the measured ones (in Carrier and Wei, arXiv:cond-mat/0403409), while its gaps are usually too narrow, and its spin splittings have had only one test against measurement (Sakano et al., arXiv:1205.3005)."}, "notes": ["The bands, and so the gap, were made self-consistent with spin–orbit coupling, with no atom moved.", "The crystal has an inversion, which with time reversal keeps every level twofold, so no band's spins are split.", "Coordinates of k are in the reciprocal axes of the conventional cell.", "The remaining notes are on the crystal's structure and ground state.", "In a wide-gap oxide of Ti, V, Nb, Ta, Mo or W, the gap in r²SCAN is typically 0 to 15% below the measured edge of absorption, by our tests."], "structure": {"cell": {"a": 14.235, "b": 5.816, "c": 9.972, "beta": 90.26}, "sites": [["Sr", "4e", 0.0863, 0.0376, 0.3362], ["Sr", "4e", 0.2523, 0.5334, 0.5088], ["Sr", "4e", 0.4077, 0.034, 0.667], ["Ca", "2a", 0, 0, 0], ["Ca", "2b", 0.5, 0, 0], ["Nb", "4e", 0.1627, 0.5057, 0.172], ["Nb", "4e", 0.3366, 0.0031, 0.3388], ["O", "4e", 0.0648, 0.1875, 0.6042], ["O", "4e", 0.0927, 0.7212, 0.6353], ["O", "4e", 0.1197, 0.0245, 0.8529], ["O", "4e", 0.2268, 0.5152, 0.9878], ["O", "4e", 0.2507, 0.2156, 0.2202], ["O", "4e", 0.2728, 0.7244, 0.2435], ["O", "4e", 0.3794, 0.2287, 0.9325], ["O", "4e", 0.4037, 0.6998, 0.9557], ["O", "4e", 0.435, 0.0211, 0.21]], "relaxed_in": "r²SCAN", "starting_structure": "a guess, made by putting other elements into another crystal's structure, and relaxing or resizing it with learned potentials"}, "values": {"r²SCAN_gap_without_the_coupling_eV": 3.68, "r²SCAN_gap_with_the_coupling_eV": 3.67, "valence_top_at": "zone-boundary point k = (0.5, 0, 0)", "conduction_bottom_at": "Γ", "valence_spin_splitting_meV": 0, "valence_spin_splitting_coefficient_α_eV_Å": 0, "conduction_spin_splitting_meV": 0, "conduction_spin_splitting_coefficient_α_eV_Å": 0}, "ground_state": {"method": "r²SCAN", "program": "dft", "energy_above_hull_meV_per_atom": 0, "magnetic_order": "none"}, "notes_on_the_results": {"notes": ["Without the coupling, neither edge is a threefold level that lies clear of the other bands, so no split-off energy is given."]}, "run_times": {"this_property": ["r²SCAN+SOC single point with band energies (60 atoms, 12 k-points, with a search for the band edges over many further k-points): 62 s on 16 vCPUs (AMD EPYC)."]}}